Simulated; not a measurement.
{"property": "capture of carriers at a defect's level", "host": "SiGe, ordered as zinc blende (the real alloy is random)", "formula": "SiGe", "space_group": "F-43m", "defect": "an interstitial C", "symbol": "C_i", "level": "(+1/0)", "series": ["Capture at the levels of C_i in SiGe, ordered as zinc blende (the real alloy is random)", "Capture at the (+1/0) level of C_i in SiGe, ordered as zinc blende (the real alloy is random), alone and with a neighbouring defect", "Capture at the (+1/0) level of interstitials in SiGe, ordered as zinc blende (the real alloy is random)", "Capture at the (+1/0) level of interstitial C, in several hosts"], "method": "Every value is calculated by DFT, and not measured, in our plane-wave PAW DFT code. Each is under its method's name: the screened hybrid HSE06; DD-r²SCAN, which is r²SCAN with a share of 1/ε∞ = 0.081 of unscreened exact exchange; the middle-range hybrid HISS; or plain r²SCAN, whose gap is too narrow. The cell has 216 sites, on r²SCAN's lattice, with a shifted 2×2×2 k-mesh and smooth cutoffs centred on 390 eV (HSE06, DD-r²SCAN, HISS and r²SCAN). The defect's runs and the band edges take large frozen cores for Ge. Each charge's start came from a search of many sites, shapes and spins in r²SCAN and HSE06. HSE06 relaxed those starts. To find two states that a downhill path joins, one charge's structure is then given the other charge and relaxed. Each method relaxed both states at those spins, and followed each along the line through the minima, with closed shells kept unpolarised. Lower electronic states were searched for at both minima's structures, and not at the other points. The points take a looser SCF tolerance than the default, which moved a test's energy by under 0.2 meV. Where the carrier leaves its orbital on the defect, the difference of the two curves is extended as a straight line. Levels have Kumagai and Oba's correction (Phys. Rev. B 89, 195205), and count from that method's own band edges. Cross-sections follow Alkauskas, Yan and Van de Walle (Phys. Rev. B 90, 075202), on each method's anharmonic curves. All take HSE06's electron–phonon coupling with the bands within 26 meV of the edge, uncorrected for the cell's charge, and a point charge's Sommerfeld factor at HSE06's harmonic mean mass. That analysis is by our own code. There is no spin–orbit coupling, dispersion term, vibrational entropy or narrowing of the gap by vibrations.", "lab_check": {"result": "This kind missed most of the marks that were set before it was compared with measurements. Only its levels passed. The figures are HSE06's, mostly for Si, Ge and GaN, and no gate oxide or silicon nitride was checked.", "levels": "Passed in HSE06 and DD-r²SCAN, and missed in the other two. 55 of 57 were found, and missed by 0.13 eV on average (10% of the gap), and by up to 0.67. DD-r²SCAN's missed by 0.13, HISS's by 0.18 and r²SCAN's by 0.28. Differences within a host missed by 0.14 eV, which is 90% of their mean size, though those over 0.2 eV had the right sign in 93% of pairs. The only three in oxides (Ga₂O₃ and ZnO) were all about 0.4 eV too shallow (34 to 71% of their depth). HSE06's gaps of GaN and AlN are 8% too narrow, and the other hybrids' 5 to 16% too wide. Oxides' gaps may be further off.", "relaxation_energies": "Missed. 20 were too large by 0.17 eV on average (53% of the measured mean), as an offset and not a factor, and the other hybrids' were larger still. In GaN about 0.07 eV of that comes from how the measured ones are defined. Changes within a host were good to 28%, and those over 0.1 eV had the right sign in 96% of pairs. Ten phonon energies were 37% too low, largely as they leave out the ions beyond the cell.", "light": "Missed. All 16 energies were too low, by 0.45 eV on average (17%; DD-r²SCAN's missed by 12% and HISS's by 11%) and by up to 1.3 in ZnO, though changes over 0.2 eV within a host all had the right sign. Ten widths in GaN were within 11% on average, but their order was unreliable.", "cross_sections": "Missed badly. 30 of 44 got a value. The 16 that release under three times their relaxation energy were off by a median factor of 10, and by up to 10⁵. The other 14 were off by a median factor of about 6,000, and by up to 10¹⁰ or more, nearly all too low, as were all 7 at attractive centres.", "barriers": "Missed. The cross-sections' own had a value for only 11, which missed by 0.02 eV on average, or as much as their size. Of the 16 classical barriers on the curves, 8 were under 0.1 eV, and the rest were 0.12 to 2.3 eV. So a high barrier or a small cross-section here doesn't show that the real capture is slow."}, "known_error": "A random sample, of 69 levels of 25 defects, was repeated in HSE06 in a cell about twice as large, at one k-point. In gaps over 2 eV the levels moved by 0.3% of the gap on average, the relaxation energies by 1.5% of their mean and the barriers by 5% of theirs. In narrower gaps those were 1.3%, 7% and 27%, the last mostly in a few cases. Cross-sections typically moved under twofold, but at worst by over 10⁵ (in Ge). By the later, fuller set of those repeats, about one in nine distances between the minima, and one in seven Huang–Rhys factors, moved by 10% or more. Searching 26 crossings in all coordinates changed their barriers by about 20% of their mean, and lowered 5 by over 0.1 eV. In a small cell, VASP's HSE06 repeated 172 sums of the two relaxation energies to 0.3% of their mean in the wider gaps, and to 0.5% in the narrower. In one more it ended in another electronic state, and was 55% higher. A barrier that rests on an extended curve is rough. Searching 47 defects again, with three times the random moves, found a state that was over 0.1 eV lower at 5 of their 154 stable charges (3%), all in oxides.", "definitions": "Q is the mass-weighted distance along the straight line from the higher charge's minimum (x = 0) to the lower's (x = 1). A charge's relaxation energy is its energy at the other's structure above its own minimum. Its phonon energy is from the cell's curvature along Q about that minimum, and its Huang–Rhys factor counts the phonons in its relaxation. A barrier on the curves is the least classical energy at which the two states meet, with the carrier at its band's edge. Tunnelling or a crossing off the line can make a real activation energy far lower, and a repulsive centre's field adds to it. Marcus's is (released − λ)²/4λ, for the mean relaxation energy λ, where the two are within twofold. A capture is inverted if it releases more than the final charge's relaxation energy. Light's energies are vertical ones, between the level and that band's edge. They're given where they lie in the gap and both charges keep the carrier on the defect, and don't show that it glows. A width is at half height, for a Gaussian. It takes one vibration along the line for all those in the cell, and so is narrower than they would give wherever soft and stiff ones both take part. A cross-section is for direct capture by many phonons alone, into one final structure, and is the coefficient over √(3kT/m), with the density-of-states mass. It leaves out capture through excited or hydrogen-like states, other vibrations, Auger capture and light, so a real one can be far larger. The carrier is taken to be in its band, though many oxides trap holes by themselves. A host's atom between the sites, with an empty site beside it, has sometimes just swung aside by about 1 Å, with its bonds whole. A small v is a vacancy.", "band_gap_eV": {"HSE06": 1.09, "DD-r²SCAN": 1.1, "HISS": 1.35, "r²SCAN": 0.77}, "level_above_valence_band_eV": {"HSE06": 0.26, "DD-r²SCAN": 0.27, "HISS": 0.45, "r²SCAN": 0.11}, "distance_between_the_minima_u½Å": {"HSE06": 1.16, "DD-r²SCAN": 1.12, "HISS": 1.17, "r²SCAN": 1.07}, "longest_move_of_an_atom_Å": {"HSE06": 0.05, "DD-r²SCAN": 0.05, "HISS": 0.06, "r²SCAN": 0.04}, "states": [{"charge": 1, "net_spin_μB": 1, "structure_in_HSE06": "One C lies between the sites, with 2 Si at 1.84 Å and 1 Ge at 1.87 Å.", "relaxation_energy_eV": {"HSE06": 0.1, "DD-r²SCAN": 0.1, "HISS": 0.14, "r²SCAN": 0.08}, "phonon_energy_meV": {"HSE06": 25, "DD-r²SCAN": 26, "HISS": 28, "r²SCAN": 25}, "Huang_Rhys_factor": {"HSE06": 4.1, "DD-r²SCAN": 4.0, "HISS": 4.8, "r²SCAN": 3.4}}, {"charge": 0, "net_spin_μB": 0, "structure_in_HSE06": "One C lies between the sites, with 2 Si at 1.79 Å and 1 Ge at 1.83 Å.", "relaxation_energy_eV": {"HSE06": 0.11, "DD-r²SCAN": 0.11, "HISS": 0.14, "r²SCAN": 0.09}, "phonon_energy_meV": {"HSE06": 27, "DD-r²SCAN": 28, "HISS": 30, "r²SCAN": 26}, "Huang_Rhys_factor": {"HSE06": 4.1, "DD-r²SCAN": 3.9, "HISS": 4.7, "r²SCAN": 3.5}}], "electron_capture": {"reaction": "C_i(+1) + e⁻ → C_i(0)", "centre": "attractive", "energy_released_eV": {"HSE06": 0.83, "DD-r²SCAN": 0.82, "HISS": 0.9, "r²SCAN": 0.67}, "barrier_on_the_curves_eV": {"HSE06": 1.16, "DD-r²SCAN": 1.17, "HISS": 0.97, "r²SCAN": 0.92}, "Marcus's_barrier_eV": {"HSE06": 1.21, "DD-r²SCAN": 1.21, "HISS": 1.04, "r²SCAN": 0.95}, "emitted_light_eV": {"HSE06": 0.72, "DD-r²SCAN": 0.71, "HISS": 0.76, "r²SCAN": 0.58}, "its_width_at_0_K_eV": {"HSE06": 0.13, "DD-r²SCAN": 0.13, "HISS": 0.15, "r²SCAN": 0.12}, "absorbed_light_that_frees_the_carrier_eV": {"HSE06": 0.93, "DD-r²SCAN": 0.93, "HISS": 1.04, "r²SCAN": 0.75}, "doubts_on_the_cross_section": "In HSE06 the capture releases over three times its relaxation energy, where one vibration gives far too little, and other routes usually take over. An attractive centre often captures much faster through its hydrogen-like states.", "direct_multiphonon_cross_section_at_300_K_cm²": {"HSE06": "under 1e-24", "DD-r²SCAN": "under 1e-24", "HISS": 8.4e-24, "r²SCAN": 1e-22}, "in_HSE06": {"coupling_eV_per_u½Å": 0.012, "coupling_taken_at": "C_i(0)", "Sommerfeld_factor_at_300_K": 6.7}}, "hole_capture": {"reaction": "C_i(0) + h⁺ → C_i(+1)", "centre": "neutral", "energy_released_eV": {"HSE06": 0.26, "DD-r²SCAN": 0.27, "HISS": 0.45, "r²SCAN": 0.11}, "barrier_rests_on_an_extended_curve_in": "r²SCAN", "barrier_on_the_curves_eV": {"HSE06": 0.07, "DD-r²SCAN": 0.09, "HISS": 0.23, "r²SCAN": 0.0}, "Marcus's_barrier_eV": {"HSE06": 0.06, "DD-r²SCAN": 0.07, "HISS": 0.17, "r²SCAN": 0.0}, "emitted_light_eV": {"HSE06": 0.16, "DD-r²SCAN": 0.17, "HISS": 0.31}, "its_width_at_0_K_eV": {"HSE06": 0.12, "DD-r²SCAN": 0.12, "HISS": 0.15}, "absorbed_light_that_frees_the_carrier_eV": {"HSE06": 0.37, "DD-r²SCAN": 0.38, "HISS": 0.59, "r²SCAN": 0.2}, "direct_multiphonon_cross_section_at_300_K_cm²": {"HSE06": 2.9e-15, "DD-r²SCAN": 2.1e-15, "HISS": 9.8e-17, "r²SCAN": 1.1e-14}, "its_range_among_the_hybrids_in_decades": 1.5, "in_HSE06": {"coupling_eV_per_u½Å": 0.023, "coupling_taken_at": "C_i(+1)", "Sommerfeld_factor_at_300_K": 1.0, "coefficient_at_300_K_cm³_per_s": 5e-08, "cross_section_cm²": {"150 K": 1.9e-15, "450 K": 3.8e-15}, "its_activation_energy_near_300_K_eV": 0.02}}, "agreement_between_methods": {"the_level_lies": {"in the gap's lower half": "HSE06, DD-r²SCAN, HISS and r²SCAN"}, "the_lower_barrier_on_the_curves_is": {"the hole's": "HSE06, DD-r²SCAN, HISS and r²SCAN"}, "the_electron's_capture_is": {"inverted": "HSE06, DD-r²SCAN, HISS and r²SCAN"}, "the_hole's_capture_is": {"inverted": "HSE06, DD-r²SCAN, HISS and r²SCAN"}, "range_of_λ_among_the_hybrids_as_percent_of_its_mean": 28}, "atoms_in_HSE06": {"orbital_that_takes_the_carrier": "By Löwdin's projections at x = 0.5 and one k-point, which can make like atoms differ, it has 50% on C1 (mostly p), and 7% on the half of the atoms that is furthest from the defect.", "bonds_and_near_distances_that_change_most_Å_from_+1_to_0": ["Si2–C1 1.842 → 1.793", "Si1–C1 1.842 → 1.793", "Ge1–C1 1.867 → 1.834", "Si2–Ge4 2.385 → 2.371", "Ge3–Si1 2.385 → 2.371", "Ge2–Si1 2.385 → 2.371"], "columns": "atom | place at x = 0, in Å from the defect's middle | move to x = 1, in Å | moments at x = 0 and 1, in μB", "nearest_atoms": ["C1 | 0.00 0.00 0.00 | 0.01 0.00 0.00 | 0.47 0.00", "Si1 | 0.54 1.25 1.25 | 0.00 -0.03 -0.04 | 0.05 0.00", "Si2 | 0.54 -1.25 -1.25 | 0.00 0.03 0.03 | 0.05 0.00", "Ge1 | -1.87 0.00 0.00 | 0.04 0.00 0.00 | 0.04 0.00", "Ge2 | 1.78 -0.04 2.82 | -0.01 0.03 0.00 | 0.03 0.00", "Ge3 | 1.78 2.82 -0.04 | -0.01 0.00 0.03 | 0.03 0.00", "Ge4 | 1.78 -2.82 0.04 | -0.01 0.00 -0.03 | 0.03 0.00"]}, "curves_in_HSE06": {"columns": "x | Q in u½Å | the cell's energy in eV above its own minimum, of C_i(+1) | of C_i(0). Brackets mark a point that the curve leaves out, as one charge's electrons are changing their state there or before it, and a dash one that wasn't obtained.", "points": ["-5.48 | -6.35 | 2.580 | (3.654)", "-3.93 | -4.55 | 1.383 | 2.267", "-2.50 | -2.90 | 0.585 | 1.216", "-1.17 | -1.36 | 0.134 | 0.495", "0.00 | 0.00 | 0.000 | 0.110", "0.25 | 0.29 | 0.006 | 0.063", "0.50 | 0.58 | 0.026 | 0.028", "0.75 | 0.87 | 0.058 | 0.007", "1.00 | 1.16 | 0.104 | 0.000", "2.11 | 2.45 | 0.477 | 0.150", "3.20 | 3.71 | (1.086) | 0.620", "4.25 | 4.92 | – | 1.422", "5.29 | 6.13 | – | 2.626"]}, "host_crystal": {"primitive_cell_Å": ["2.7734 -2.7734 0.0000", "-2.7734 0.0000 -2.7734", "2.7734 2.7734 0.0000"], "supercell_matrix": [[3, 6, 3], [3, 0, 3], [3, 0, -3]], "nearest_image_Å": 16.6, "means_over_directions_in_HSE06": {"optical_permittivity": 12.37, "static_permittivity": 12.4}, "masses_of_one_band_and_valley_in_HSE06": {"electron": {"density_of_states": 0.33, "harmonic_mean": 0.26}, "hole": {"density_of_states": 0.46, "harmonic_mean": 0.16}}}, "run_times": ["HSE06 relaxation and search for lower electronic states in our DFT code, 3 runs (217 atoms): 40 to 45 s each on one H200.", "HSE06 in our DFT code: both charges' relaxations, the points of both curves, and the searches for lower electronic states (217 atoms): 371 s on one H200.", "HSE06 relaxation of the perfect supercell, and band edges in the primitive cell, in our DFT code (216 atoms): 18 s on one H200.", "HSE06 electron–phonon couplings with the band edges in our DFT code (217 atoms): 330 s on one H200.", "DD-r²SCAN in our DFT code: both charges' relaxations, the points of both curves, and the searches for lower electronic states (217 atoms): 440 s on one H200.", "DD-r²SCAN relaxation of the perfect supercell, and band edges in the primitive cell, in our DFT code (216 atoms): 28 s on one H200.", "HISS in our DFT code: both charges' relaxations, the points of both curves, and the searches for lower electronic states (217 atoms): 401 s on one H200.", "HISS relaxation of the perfect supercell, and band edges in the primitive cell, in our DFT code (216 atoms): 36 s on one H200.", "r²SCAN in our DFT code: both charges' relaxations, the points of both curves, and the searches for lower electronic states (217 atoms): 2,544 s on 32 vCPUs (AMD EPYC).", "r²SCAN relaxation of the perfect supercell, and band edges in the primitive cell, in our DFT code (216 atoms): 45 s on 32 vCPUs (AMD EPYC)."]}